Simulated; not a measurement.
{"formula": "Ca3ScGa4", "space_group": "P4/mmm", "property": "optical response and colour of a metal", "method": {"name": "r²SCAN", "program": "dft", "known_error": "In our tests on 21 metals, its reflectance near 633 nm missed the measured one by 4 percentage points in the median, but by 19 to 28 in copper, TiN and AuAl₂, and in an earlier test by 38 in VN."}, "notes": ["The spectrum is that of independent particles, without local fields or spin–orbit coupling. The free electrons' damping isn't calculated, but taken as 0.1 eV. The transitions between bands are smeared by 0.1 eV, and their lifetimes, which would smooth peaks and dips, are left out.", "A reflectance is a flat surface's at normal incidence, and the colour is that of its mirror reflection in daylight. They and ε are means over polarisations. The film is free-standing and has that mean ε, and the sunlight is AM1.5G. The sphere is far smaller than the wavelength, and a value for a range is a mean over photon energy.", "The lowest plasmon is taken as the first energy at which ε₁ rises through zero with an ε₂ under 2, or under 5 if that zero is sharp. The strongest peak of energy loss can lie far higher. Over 8 eV ε₁ often grazes zero, so the plasmon can be many eV wide, and another zero could have counted. Its energy hasn't been tested against measurement."], "values": {"unscreened_plasma_energy_of_free_electrons_eV": 4.93, "least_unscreened_plasma_energy_over_polarisations_eV": 3.89, "polarisation_of_plasmon_and_onset": "across c", "lowest_plasmon_eV": 12.7, "interband_onset_eV": null, "reflectance_percent": {"450 nm": 55, "550 nm": 59, "633 nm": 57, "650 nm": 57}, "permittivity_at_633_nm": {"ε1": -4.7, "ε2": 17}, "interband_ε2": {"0.5 eV": 68, "0.75 eV": 30, "1 eV": 26, "1.25 eV": 20, "1.5 eV": 19, "2 eV": 17, "3 eV": 10, "5 eV": 5.7}, "plasmonic_quality_−ε1/ε2_at_633_nm": 0.27, "colour_CIELAB": {"L*": 81, "a*": -2, "b*": 2, "C*": 3}, "sunlight_absorbed_by_an_opaque_piece_percent": 36, "daylight_through_a_10_nm_film_percent": 27, "width_of_hyperbolic_range_eV": 0.0, "absorption_of_a_small_sphere_in_water_um2_per_um3": {"400 to 700 nm": 20, "700 to 1350 nm": 6.4}, "mean_interband_ε2_from_800_to_2500_nm": 28}, "structure": {"cell": {"a": 3.545, "c": 14.446}, "sites": [["Ca", "1a", 0, 0, 0], ["Ca", "2g", 0, 0, 0.2617], ["Sc", "1b", 0, 0, 0.5], ["Ga", "2h", 0.5, 0.5, 0.1313], ["Ga", "2h", 0.5, 0.5, 0.3981]], "relaxed_in": "r²SCAN", "starting_structure": "a calculated one from the Alexandria database"}, "ground_state": {"method": "r²SCAN", "program": "dft", "energy_above_hull_meV_per_atom": 55, "magnetic_order": "none"}, "notes_on_the_results": {"notes": ["The free electrons' plasma energy is 4.93 eV (5.4 across c and 3.9 along c). The plasmon is given for light polarised across c, where the crystal conducts best. With the transitions between bands, the lowest plasmon lies at 12.70 eV, where that polarisation's ε₁ rises through zero and ε₂, with the free electrons' part, is 0.22.", "For light polarised across c, the ε₂ of the transitions between bands is already over 1 at 0.3 eV, the lowest energy that is looked at, so no onset is given. A clear window, in which it stays under 1 just above the plasmon, is looked for only where the plasmon lies under 5 eV.", "At 633 nm, depending on the polarisation, it reflects 55% across c and 61% along c, a contrast of 6 points.", "The absorption of a small sphere of it in water has no strong, clear peak between 0.5 and 5 eV, but rises to 87 μm² per μm³ by 5 eV. The sphere's plasmon needs ε₁ near −3.5 and a small ε₂."]}, "run_times": {"this_property": ["r²SCAN single point with independent-particle optics (8 atoms, 324 k-points, 162-point k-mesh for the optics, 122 bands, k·p interpolation between the k-points): 78 s on 4 vCPUs (AMD EPYC)."]}}